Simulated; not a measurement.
{"formula": "CaCuP2O7", "space_group": "P2_1/c", "property": "pair of antisites", "of": {"defect": "Ca and Cu on each other's sites", "charge": 0}, "method": {"name": "r²SCAN supercell, relaxed in a fixed cell", "program": "dft", "known_error": "It wasn't checked against measurement; in our tests larger cells changed it by up to 0.52 eV, and may change it by more where the two atoms aren't neighbours or leave their sites."}, "notes": ["Two nearby atoms of unlike elements, from among Ca and Cu, were exchanged in an antiferromagnetic supercell of 88 atoms that repeats every 9.6 Å, and all atoms were relaxed in the fixed cell.", "Only the neutral defect was calculated, though in a crystal with a gap a charged one may cost less.", "The remaining notes are on the crystal's structure and ground state.", "r²SCAN can choose the wrong magnetic order, or give one to a crystal that really has none."], "caution": "The crystal's structure or ground state is in some doubt; see the notes after the results.", "values": {"energy_to_exchange_two_nearby_atoms_eV": 1.96}, "structure": {"cell": {"a": 5.233, "b": 8.035, "c": 13.256, "beta": 111.72}, "sites": [["Ca", "4e", 0.0126, 0.1786, 0.2242], ["Cu", "4e", 0.3163, 0.64, 0.6109], ["P", "4e", 0.3265, 0.2011, 0.0148], ["P", "4e", 0.4108, 0.0277, 0.6643], ["O", "4e", 0.1158, 0.1851, 0.9018], ["O", "4e", 0.1782, 0.0434, 0.7054], ["O", "4e", 0.2517, 0.1021, 0.0995], ["O", "4e", 0.3108, 0.1059, 0.5455], ["O", "4e", 0.3303, 0.6229, 0.7657], ["O", "4e", 0.3738, 0.6653, 0.4716], ["O", "4e", 0.498, 0.6496, 0.1547]], "relaxed_in": "r²SCAN", "starting_structure": "a measured one from the Crystallography Open Database"}, "ground_state": {"method": "r²SCAN", "program": "dft", "energy_above_hull_meV_per_atom": 0, "magnetic_order": "antiferromagnetic"}, "notes_on_the_results": {"notes": ["The cheapest pair is Ca–Cu (3.68 Å), whose exchange takes 1.96 eV.", "The mean distance to the atoms that were nearest to each site goes from 2.48 to 2.38 Å with Cu on Ca's site (7 O, which end at 1.97 to 3.20 Å) and from 1.98 to 2.29 Å with Ca on Cu's site (4 O). Those atoms are each site's nearest before the swap, and needn't be so afterwards. The distances that shorten by 0.4 Å or more, to under 3.6 Å, are 2 Cu–O from 2.46 to 1.99 Å, 1 O–O from 3.71 to 3.04 Å and 1 O–O from 3.49 to 3.06 Å.", "The exchanged atoms' moments: Cu +0.7 μB, against +0.7 on its own site. Each is counted in a sphere whose size follows the atom's shortest bond, so part of a change can come from that. The crystal's gap in r²SCAN is 1.57 eV, and the swap leaves 1.0 empty states in it, about 0.7 eV above the valence band. Further empty levels lie down to about 0.2 eV under the conduction band.", "A learned potential (PET-OMat) gave DFT its first guesses, and found no other low minimum by pushing the atoms around this pair, leaving aside any in which it goes back. Also relaxed: Ca–Cu (3.56 Å), 0.20 eV higher; Ca–Cu (3.62 Å), 0.31 eV higher.", "The remaining notes are on the crystal's structure and ground state.", "Learned potentials relaxed some other structures of this formula and put them higher, and DFT didn't calculate them, so one may still be lower.", "Without a U, the gap in r²SCAN of a compound with moments on an open d shell can be several times too narrow."]}, "run_times": {"this_property": ["The learned potential PET-OMat, relaxations of a supercell with an antisite pair (88 atoms, 3 defect positions): 4.1 min on 16 vCPUs (AMD EPYC).", "r²SCAN relaxation in a fixed cell, 6 runs (88 atoms, 8 k-points, spin-polarised): from 65 s (5 steps) to 2.1 min (7 steps) on 16 vCPUs (AMD EPYC), summing to 9.1 min.", "r²SCAN single point, 7 runs (spin-polarised): from 19 s (44 atoms, 16 k-points) to 93 s (88 atoms, 18 k-points) on 16 vCPUs (AMD EPYC), summing to 5.1 min.", "Together these used 4.9 vCPU-hours.", "Its runs, timed or not, include those on the perfect crystal."]}}